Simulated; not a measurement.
{"formula": "VRhAu", "space_group": "Cmcm", "property": "plasma frequency and Fermi velocity", "method": {"name": "r²SCAN", "program": "The DFT code and BoltzTraP2 26.3.1", "known_error": "In our tests on 28 metals, its plasma frequencies missed the measured ones by 13% in the median and were mostly too high, most of all in the magnets Fe and FeSn, at 1.7 and 2.6 times the measured."}, "notes": ["BoltzTraP2 interpolated the bands from 1008 irreducible k-points. The sums over the Fermi surface are at 300 K, without spin–orbit coupling. The plasma frequency is Drude's, unscreened. All electrons are taken to have one mean free path λ, which isn't calculated. Correlations that make electrons heavier are left out."], "structure": {"cell": {"a": 2.761, "b": 16.605, "c": 3.924}, "sites": [["V", "4c", 0, 0.0429, 0.25], ["Rh", "4c", 0, 0.4031, 0.25], ["Au", "4c", 0, 0.2017, 0.25]], "relaxed_in": "r²SCAN", "starting_structure": "a calculated one from the Alexandria database"}, "values": {"plasma_frequency_eV": 4.57, "rms_fermi_velocity_1e5_m_per_s": 4.52, "resistivity_times_mean_free_path_1e-16_ohm_m2": 11.3, "lowest_plasma_frequency_eV": 3.06, "highest_plasma_frequency_eV": 5.76, "resistivity_times_mean_free_path_along_best_axis_1e-16_ohm_m2": 6.76, "resistivity_times_mean_free_path_along_worst_axis_1e-16_ohm_m2": 29.1}, "ground_state": {"method": "r²SCAN", "program": "dft", "energy_above_hull_meV_per_atom": 74, "magnetic_order": "none"}, "notes_on_the_results": {"notes": ["The plasma frequency is 5.76 eV along a, 4.49 along c and 3.06 along b, with a root mean square of 4.57. On their own k-mesh, these sums have 0.59 states per eV and atom at the Fermi level.", "The resistivity times λ is 6.76 × 10⁻¹⁶ Ω m² along a, 12.1 along c and 29.1 along b, with a harmonic mean of 11.3."]}, "run_times": {"this_property": ["r²SCAN single point with band energies, 3 runs (6 atoms, 560 k-points): from 16 s (bands at 186 k-points) to 28 s (bands at 320 k-points) on 4 vCPUs (AMD EPYC), summing to 69 s.", "r²SCAN single point with band energies, 2 runs (6 atoms, 560 k-points): 9 s (bands at 385 k-points) and 11 s (bands at 1,008 k-points) on 16 vCPUs (AMD EPYC).", "BoltzTraP2, band interpolation and Boltzmann transport, 3 runs (6 atoms, 7 bands): from 5 s (186 irreducible k-points) to 8 s (1,008 irreducible k-points) on 4 vCPUs (AMD EPYC), summing to 18 s.", "Together these used 11 vCPU-minutes."]}}